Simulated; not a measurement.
{"formula": "KYSiS4", "space_group": "P2_1", "property": "orbital make-up of the electronic states", "method": {"name": "r²SCAN, with Löwdin's projections of the states", "program": "our DFT code", "known_error": "In our tests on 61 crystals, our DFT code and VASP agreed within 0.05 eV on a centre and 1 point on a share nine times in ten, but another choice of orbitals often changes a share by 10 to 60% of itself, and typically moves a centre by 0.1 eV, or by 0.3 for an early metal's d and 0.7 for a metal's p."}, "notes": ["Our DFT code projects the states on free atoms' orbitals, made orthogonal by Löwdin's method, and our own script averages over energy, so counts and shares are approximate.", "A shell's centre is the mean energy of the middle 80% of its filled states, over all its element's atoms, and its marks are the means around their 10% and 90% points. Its count includes its share of the bonds, so a formally empty shell has one too.", "Energies are from the valence-band top, and states are counted down to −17 eV. A shell may have gaps between its marks, so its centre is a mean and needn't be a level. Weight in a distant band can pull a mark far out, and the centre too.", "The shares of the highest filled and the lowest empty state are means over any states that are degenerate with them. Those within 0.3 eV can differ, since a flatter band nearby can outweigh that state.", "The rest of the states lies in shells that aren't named, such as most elements' outer s, or in no orbital, as between the atoms. Most metals' empty p shells aren't projected on, so their neighbours' counts and shares take in part of that weight.", "The d shell of Y is wide enough to take in part of the neighbours' states, so its weight in the filled states can be too high.", "The remaining notes are on the crystal's structure and ground state.", "The gap in r²SCAN is typically 20 to 30% too narrow, by our tests."], "values": {"filled_shells": {"K 3p": {"electrons_per_atom": 6.0, "centre_eV": -12.79, "lower_mark_eV": -12.9, "upper_mark_eV": -12.6}, "Y 4d": {"electrons_per_atom": 1.7, "centre_eV": null, "lower_mark_eV": null, "upper_mark_eV": -0.6}, "Si 3p": {"electrons_per_atom": 2.2, "centre_eV": null, "lower_mark_eV": null, "upper_mark_eV": -2.8}, "S 3p": {"electrons_per_atom": 4.8, "centre_eV": -1.79, "lower_mark_eV": -4.3, "upper_mark_eV": -0.4}}, "shares_within_0.3_eV_of_the_valence_band_top_percent": {"S 3p": 95, "Y 4d": 3, "the rest": 2}, "shares_within_0.3_eV_of_the_conduction_band_bottom_percent": {"Y 4d": 67, "S 3p": 10, "Si 3p": 3, "the rest": 20}, "shares_of_the_highest_filled_state_percent": {"S 3p": 97, "Y 4d": 2, "the rest": 1}, "shares_of_the_lowest_empty_state_percent": {"Y 4d": 68, "S 3p": 11, "Si 3p": 3, "the rest": 18}}, "structure": {"cell": {"a": 6.408, "b": 6.622, "c": 8.594, "beta": 107.49}, "sites": [["K", "2a", 0.232, 0, 0.4353], ["Y", "2a", 0.2702, 0.0217, 0.9499], ["Si", "2a", 0.2785, 0.4846, 0.1751], ["S", "2a", 0.0791, 0.4311, 0.9324], ["S", "2a", 0.0816, 0.4856, 0.3308], ["S", "2a", 0.4759, 0.7489, 0.2018], ["S", "2a", 0.4814, 0.7526, 0.7783]], "relaxed_in": "r²SCAN", "starting_structure": "a calculated one from the Materials Project"}, "ground_state": {"method": "r²SCAN", "program": "our DFT code", "energy_above_hull_meV_per_atom": 0, "magnetic_order": "none"}, "notes_on_the_results": {"notes": ["Part of Y 4d lies far down, among the s bands, which pull its lower mark down to −11.6 eV, and can pull its centre too, which comes out at −3.04 eV, so neither is given as a value.", "Part of Si 3p lies far down, among the s bands, which pull its lower mark down to −11.9 eV, and can pull its centre too, which comes out at −6.46 eV, so neither is given as a value.", "The highest energy at which K 3p holds most of the states is −12.66 eV, and the next band begins 0.55 eV above that."]}, "run_times": {"this_property": ["Our DFT code, r²SCAN single point with density of states (14 atoms, 48 k-points, 567-point k-mesh for the density of states): 33 s on 16 vCPUs (AMD EPYC)."]}}